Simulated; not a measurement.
{"formula": "MgPt3Zn2", "space_group": "P4/mmm", "property": "Bader charges", "method": {"name": "r²SCAN, with Bader's analysis of the density", "program": "our DFT code", "known_error": "In our tests on over 100 crystals, our DFT code's and VASP's mean charges of an element differed by 0.01 e in the median, and by about 0.3 e at most, in perchlorates, where our DFT code's match a calculation with all the electrons."}, "notes": ["Sites are numbered by element in the order of the structure's list, and are given only where an element's atoms differ by 0.05 e or more.", "A Bader charge is not an oxidation state: in a salt it's usually smaller, and in an alloy it also counts how the atoms share the space.", "Our own script averages the atoms' charges, and gives any maximum of the density on a bond between two like atoms of a non-metal or metalloid to those atoms.", "Electrons between the atoms, as in an electride, count as an atom's unless the density has a maximum there.", "The values leave out spin–orbit coupling."], "structure": {"cell": {"a": 2.896, "c": 10.426}, "sites": [["Mg", "1a", 0, 0, 0], ["Pt", "1d", 0.5, 0.5, 0.5], ["Pt", "2h", 0.5, 0.5, 0.177], ["Zn", "2g", 0, 0, 0.3377]], "relaxed_in": "r²SCAN", "starting_structure": "a calculated one from the Alexandria database"}, "values": {"mean_charges_e": {"Mg": 1.62, "Pt": -0.99, "Zn": 0.67}, "charges_of_unlike_sites_e": {"Pt1": -0.68, "Pt2": -1.14}, "mean_basin_volumes_Å3": {"Mg": 5.2, "Pt": 20.7, "Zn": 10.1}}, "ground_state": {"method": "r²SCAN", "program": "our DFT code", "energy_above_hull_meV_per_atom": 6, "magnetic_order": "none"}, "run_times": {"this_property": ["Our DFT code, r²SCAN single point with Bader charges (6 atoms, 972 k-points): 18 s on 4 vCPUs (AMD EPYC)."]}}